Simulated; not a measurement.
{"formula": "Y2AuSi2", "space_group": "C2/m", "property": "relaxed structure and formation energy", "method": {"name": "r²SCAN", "program": "our DFT code", "known_error": "On alloys and other crystals with few anions or none in our tests, it missed measured formation enthalpies by 0.05 eV per atom and volumes by 1.5% on average. Its competing phases and elements may have used any of our builds. Put on one zero, their energies agreed within 0.13 meV per atom in nine of ten, but about one magnetic run in fifty ended in another state."}, "notes": ["A learned potential took the relaxation's first steps, and DFT finished it. No distortion of lower symmetry was looked for, except any that an order of spins or orbitals brings, so the crystal may be unstable against one.", "The values with spin–orbit coupling rest on a further run, with no atom moved and the spins started along c. All the others leave it out. In our tests on six compounds, our DFT code and VASP differed by 0.01 eV per atom on average in the coupling's effect on the formation energy.", "The hull is built from a list of measured and predicted phases of these elements, in the same method. Most of those were relaxed by a learned potential and then loosely by DFT, which in a few left the potential's cell as it was.", "In our tests the cohesive energies of 22 transition metals missed by 0.4 eV per atom on average, and a compound carries its elements' errors in proportion.", "The states at the Fermi level are averaged over about 0.1 eV.", "A label such as Y1 counts that element's sites, in the structure's order.", "The formation energy is relative to hcp Y (ferromagnetic in r²SCAN, unlike the real metal; the moments lower that metal by about 40 meV per Y atom), fcc Au and diamond Si.", "Our list of phases has no other structure of this formula, so none was compared."], "caution": "Some of these results are doubtful; see the notes after them.", "structure": {"cell": {"a": 10.559, "b": 4.289, "c": 10.291, "beta": 118.29}, "sites": [["Y", "4i", 0.0071, 0, 0.3228], ["Y", "4i", 0.1886, 0, 0.1012], ["Au", "4i", 0.2734, 0, 0.6539], ["Si", "4i", 0.3692, 0, 0.4375], ["Si", "4i", 0.4792, 0, 0.1094]], "relaxed_in": "r²SCAN", "before_relaxation": {"source": "a calculated one from the Alexandria database", "space_group": "C2/m", "cell": {"a": 10.606, "b": 4.31, "c": 10.219, "beta": 117.92}, "sites": [["Y", "4i", 0.0026, 0, 0.3204], ["Y", "4i", 0.1868, 0, 0.1009], ["Au", "4i", 0.2765, 0, 0.6508], ["Si", "4i", 0.3698, 0, 0.4361], ["Si", "4i", 0.4739, 0, 0.107]]}}, "values": {"formation_energy_eV_per_atom": -0.869, "energy_above_hull_meV_per_atom": 42, "cohesive_energy_eV_per_atom": 5.07, "band_gap_eV": 0.0, "states_at_fermi_level_per_eV_per_atom": 0.55, "unenhanced_sommerfeld_coefficient_mJ_per_K2_per_mol_of_atoms": 1.3, "density_g_per_cm3": 6.97, "volume_Å3_per_atom": 20.52, "magnetic_order": "ferromagnetic", "kind_of_order_is_decided_in_this_method": false, "net_moment_μB_per_formula_unit": 0.59, "formation_energy_with_spin_orbit_eV_per_atom": -0.885, "band_gap_with_spin_orbit_eV": 0.0, "states_at_fermi_level_with_spin_orbit_per_eV_per_atom": 0.55, "dimensions_of_bonding": 3, "is_polar": false, "nearest_neighbours_Å": {"Si–Si": 2.43, "Au–Si": 2.53, "Y–Si": 2.97}, "neighbours": {"Y1": "7 Si at 2.98 to 3.43 Å, 4 Au (3 at 3.08 and 1 at 3.23 Å) and 4 Y (1 at 3.61 and 3 at 3.72 Å)", "Y2": "6 Si at 2.97 to 3.11 Å, 2 Au at 3.19 Å and 6 Y at 3.51 to 3.72 Å", "Au": "4 Si (2 at 2.53, 1 at 2.59 and 1 at 2.85 Å) and 6 Y (3 at 3.08, 2 at 3.19 and 1 at 3.23 Å)", "Si1": "1 Si at 2.43 Å, 3 Au (2 at 2.53 and 1 at 2.85 Å) and 6 Y (3 at 3.06, 2 at 3.12 and 1 at 3.43 Å)", "Si2": "1 Si at 2.49 Å, 1 Au at 2.59 Å (Si–Si–Au 109°) and 7 Y at 2.97 to 3.11 Å"}, "shortest_distances_of_other_pairs_Å": {"Au–Au": 3.66}, "lowest_mixture_of_other_formulas": [{"formula": "YAuSi", "space_group": "P6_3mc", "share_of_atoms": 0.6, "formation_energy_eV_per_atom": -0.918, "structure_is_from": "the Materials Project"}, {"formula": "YSi", "space_group": "Cmcm", "share_of_atoms": 0.4, "formation_energy_eV_per_atom": -0.9, "structure_is_from": "the Materials Project"}], "energy_above_that_mixture_meV_per_atom": 42}, "notes_on_the_results": {"notes": ["The relaxed crystal is itself among the listed phases, one from Alexandria.", "The magnetic order is undecided, since a rougher run with opposed spins, which are slight within the atomic spheres, ended near or below parallel spins and wasn't followed up. DFT often gives a metal weak moments that the real one lacks, so this one's may not be real."]}, "run_times": {"relaxation_and_ground_state": ["The learned potential PET-MAD, first guess at the structure, which DFT may not use (10 atoms): 11 s on 4 vCPUs (Intel Xeon).", "Our DFT code, r²SCAN single point, 2 runs (10 atoms): 11 s (192 k-points, light settings) and 14 s (60 k-points, spin-polarised) on 4 vCPUs (AMD EPYC).", "Our DFT code, r²SCAN single point, 17 runs: from 7 s (10 atoms, 480 k-points) to 1.7 min (40 atoms, 48 k-points, spin-polarised, light settings) on 16 vCPUs (AMD EPYC), summing to 8.5 min.", "Our DFT code, r²SCAN relaxation, 2 runs (10 atoms, 240 k-points): 15 s (6 steps) and 32 s (spin-polarised, 5 steps) on 16 vCPUs (AMD EPYC).", "Our DFT code, r²SCAN single point with band energies (10 atoms, 480 k-points, bands at 282 k-points, spin-polarised): 38 s on 16 vCPUs (AMD EPYC).", "Our DFT code, r²SCAN single point with density of states (10 atoms, 120 k-points, 960-point k-mesh for the density of states, spin-polarised): 20 s on 16 vCPUs (AMD EPYC).", "Our DFT code, r²SCAN+SOC single point with density of states (10 atoms, 120 k-points, 960-point k-mesh for the density of states): 69 s on 16 vCPUs (AMD EPYC).", "Together these used 3.1 vCPU-hours."]}}